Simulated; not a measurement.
{"formula": "SrC2", "space_group": "I4/mmm", "property": "electronic permittivity and Born charges", "method": {"name": "HSE06 perturbation theory, with the ions held, on the structure from r²SCAN", "program": "dft", "known_error": "In our tests of HSE06 on 19 crystals without moments, the electronic permittivity was typically 2% from the measured one, and at worst 35% too low."}, "notes": ["The indices and the reflectance, at normal incidence, hold well below the gap and above the vibrations, and the polarisability is by Clausius and Mossotti's relation. A single permittivity is a mean over directions, and the single index and the reflectance follow from the mean electronic permittivity. The principal indices are listed lowest first, and the birefringence is their spread.", "Tensors have x along a and y in the plane of a and b, and a Born tensor is that of the atom at its site's listed position, with a row for each direction of the field.", "The structure's stability wasn't tested in HSE06.", "The remaining notes are on the crystal's structure and ground state.", "The gap in r²SCAN is typically 20 to 30% too narrow, by our tests."], "values": {"electronic_permittivity": 3.27, "refractive_index": 1.81, "principal_refractive_indices": [1.753, 1.753, 1.916], "birefringence": 0.163, "reflectance_below_the_gap": 0.083, "electronic_polarisability_Å3_per_formula_unit": 5.89, "electronic_permittivity_tensor": [[3.07, 0, 0], [0, 3.07, 0], [0, 0, 3.67]], "born_charges_e": [{"site": "Sr", "mean": 2.29, "tensor": [[2.36, 0, 0], [0, 2.36, 0], [0, 0, 2.16]]}, {"site": "C", "mean": -1.15, "tensor": [[-1.18, 0, 0], [0, -1.18, 0], [0, 0, -1.08]]}]}, "structure": {"cell": {"a": 4.101, "c": 6.806}, "sites": [["Sr", "2a", 0, 0, 0], ["C", "4e", 0, 0, 0.408]], "relaxed_in": "r²SCAN", "starting_structure": "a calculated one from the Materials Project"}, "ground_state": {"method": "r²SCAN", "program": "dft", "energy_above_hull_meV_per_atom": 11, "magnetic_order": "none"}, "run_times": {"this_property": ["HSE06 single point (3 atoms, 75 k-points): 7 s on 16 vCPUs (AMD EPYC).", "HSE06 DFPT permittivity and Born charges with their ground state (3 atoms, 75 k-points, 192-point k-mesh for the field's response in a reduced basis, 2,200-point k-mesh for the sum of the electric susceptibility, 3×3×3 k-mesh for the exact exchange in that response): 4.0 min on 16 vCPUs (AMD EPYC).", "Together these used 67 vCPU-minutes."]}}